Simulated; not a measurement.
{"formula": "La3Ir2Zn9", "space_group": "Immm", "property": "electric field gradients and quadrupole couplings", "method": {"name": "r²SCAN", "program": "dft", "known_error": "These runs use's own PAW data, which differ from the ground state's."}, "notes": ["The gradients are for atoms at rest. Vzz is the tensor's principal value of largest size. A coupling is the size of eQVzz/h, for the isotope's tabulated quadrupole moment Q (Stone, IAEA, INDC(NDS)-0833, 2021). A site's number counts its element's sites in the structure's order.", "Spin–orbit coupling is left out, which can move the gradients at and beside Ir. In our tests it moved some heavy elements' by next to nothing, and Bi's in Bi₂Se₃ by over half."], "caution": "Some of these results are doubtful; see the notes after them.", "values": {"sites": {"La1": {"Vzz_1e21_V_per_m2": 11.7, "asymmetry": 0.96, "isotope": "139La", "quadrupole_coupling_size_MHz": 58.2, "highest_NQR_line_MHz": 11.2}, "La2": {"Vzz_1e21_V_per_m2": -5.56, "asymmetry": 0.43, "isotope": "139La", "quadrupole_coupling_size_MHz": 27.7, "highest_NQR_line_MHz": 5.82}, "Ir": {"Vzz_1e21_V_per_m2": 25.9, "asymmetry": 0.81, "Vzz_axis": "along b", "isotope": "191Ir", "quadrupole_coupling_size_MHz": 510, "highest_NQR_line_MHz": 282}, "Zn1": {"Vzz_1e21_V_per_m2": -3.25, "asymmetry": 0.27, "isotope": "67Zn", "quadrupole_coupling_size_MHz": 9.58, "highest_NQR_line_MHz": 2.83}, "Zn2": {"Vzz_1e21_V_per_m2": 5.99, "asymmetry": 0.98, "isotope": "67Zn", "quadrupole_coupling_size_MHz": 17.7, "highest_NQR_line_MHz": 4.69}, "Zn3": {"Vzz_1e21_V_per_m2": -6.29, "asymmetry": 0.04, "isotope": "67Zn", "quadrupole_coupling_size_MHz": 18.5, "highest_NQR_line_MHz": 5.56}}}, "structure": {"cell": {"a": 4.338, "b": 9.2, "c": 13.214}, "sites": [["La", "2a", 0, 0, 0], ["La", "4i", 0, 0, 0.3131], ["Ir", "4h", 0, 0.219, 0.5], ["Zn", "2d", 0.5, 0, 0.5], ["Zn", "8l", 0, 0.2826, 0.1199], ["Zn", "8l", 0, 0.3531, 0.3285]], "relaxed_in": "r²SCAN", "starting_structure": "a calculated one from the Alexandria database"}, "ground_state": {"method": "r²SCAN", "program": "dft", "energy_above_hull_meV_per_atom": 61, "magnetic_order": "none"}, "notes_on_the_results": {"notes": ["By Löwdin's projections in the DFT code, Ir's d orbitals hold 8.42 electrons, and dxy + dx²−y² − (dxz + dyz)/2 − dz² is −0.04, with z along the axis of Vzz. These counts move charge from anions to cations, so they compare only between sites with like neighbours, and to about 0.03 electron. A positive imbalance makes Vzz more positive, but uneven p orbitals, which aren't counted, often outweigh it.", "The gradient at Ir is less sure than the known error says.", "At La1, La2, Zn1, Zn2 and Zn3, a coarser mesh of k-points may change the gradient by up to a quarter, or by 0.04 × 10²¹ V/m² where it is small.", "Where the asymmetry is near 1, Vzz's sign and axis say little."]}, "run_times": {"this_property": ["r²SCAN single point with electric field gradients (14 atoms, 675 k-points): 59 s on 4 vCPUs (Intel Xeon).", "r²SCAN single point with electric field gradients on a coarser k-mesh as a check (14 atoms, 400 k-points): 37 s on 4 vCPUs (Intel Xeon).", "r²SCAN single point (14 atoms, 400 k-points): 13 s on 16 vCPUs (AMD EPYC).", "Together these used 9.9 vCPU-minutes."]}}